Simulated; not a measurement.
{"title": "PH₃(g) → PH₂* + H*, at an adatom and the nearest rest atom (bare Ga and bare Ga) on GaN(0001)-2×2 with Ga adatoms", "sort": "dissociative adsorption", "process": "epitaxy on GaN from the vapour, or its doping, pretreatment or contamination", "equation": "PH₃(g) → PH₂* + H*", "surface": "GaN(0001)-2×2 with Ga adatoms: the face that ends in Ga, with one adatom over a second-layer atom (the T4 site) and one rest atom in each 2×2 unit. It is clean. The site is an adatom and the nearest rest atom (Ga and Ga), which are bare. In the equation, * marks a group on the surface.", "molecules": ["phosphine"], "series": [{"series": "dissociative adsorption, as the reaction changes (crystal: GaN; face: (0001)-2×2 with metal adatoms; cover of the other sites: none; at an adatom and the nearest rest atom (bare Ga and bare Ga))", "what_changes": "the reaction", "here": "PH₃(g) → PH₂* + H*"}, {"series": "dissociative adsorption, as the crystal changes (reaction: PH₃(g) → PH₂* + H*; face: (0001)-2×2 with metal adatoms; cover of the other sites: none; site: an adatom and the nearest rest atom)", "what_changes": "the crystal", "here": "GaN, at an adatom and the nearest rest atom (bare Ga and bare Ga)"}, {"series": "dissociative adsorption, as the face changes (reaction: PH₃(g) → PH₂* + H*; crystal: GaN; cover of the other sites: none)", "what_changes": "the face", "here": "(0001)-2×2 with metal adatoms, at an adatom and the nearest rest atom (bare Ga and bare Ga)"}], "method": {"slab": "The slab has 8 atomic layers, and was built at the bulk's r²SCAN+rVV10 lattice constants. Its lowest two layers are held, as is the underside's ending of H on three dangling bonds in four and BF₃ on the fourth. The top's reconstruction and cover were chosen, and weren't tested against others. For this record DFT relaxed all but the 45 held atoms of the slab's 120 (Ga₅₁B₃N₄₈H₉F₉), in a periodic cell of 11.01 by 11.01 Å at 120° (1.05 nm²) that is 27.5 Å high.", "dft": "Plane-wave PAW DFT in our DFT code, with a cutoff of 570 eV (around which the plane waves fade out), a 2×2 mesh of k-points shifted from Γ by 0.5 and 0.5 of a step, Gaussian smearing of 0.02 eV and a dipole correction. Each gas is one molecule in a box, at the same cutoff. Structures were converged on r²SCAN+rVV10's own forces, to 0.03 eV/Å unless a doubt says otherwise, by our optimiser, in which a learned potential only chooses the next point. Each energy is then a single point with a search for lower electronic states, magnetic ones included. The values in HSE06-D3(BJ), rev-vdW-DF2 and RPBE are such single points on r²SCAN+rVV10's structures, and not those methods' own minima or saddles. RPBE has no dispersion term, so can put a state that dispersion binds, as it does a large adsorbed molecule, far too high.", "search": "Paths were searched with the potential PET-MAD (PET-MAD-S 1.6, learned from r²SCAN without spin), with D3(BJ) added. From 2 choices of reacting atoms it relaxed 102 poses with the bonds half made, tried to climb from 8 of them to saddles, and drove the bonds from 10 other starts, and found 15 paths, repeats included. The choices were of these sorts: PH₂ goes to the Ga adatom and H to the Ga rest atom; PH₂ goes to the Ga rest atom and H to the Ga adatom. 3 of the lowest paths were then tried in DFT. The record gives one that runs downhill from the gas if there is one, and otherwise the lowest, preferring those without side reactions. Each saddle has a negative curvature in DFT, and was followed down on both sides. A lower path, or another reaction altogether, may exist. Any barrier between the gas and the path's start wasn't searched for in DFT.", "zero_point_terms": "They are harmonic, from the vibrations of 12 atoms at and around the reacting bonds, with all the others held. Each is for r²SCAN+rVV10's own states, and needn't suit a method whose value is between others.", "warnings": "The optimiser's points go through the program's interface for dynamics, which can warn of a trajectory's energy whenever the search jumps to an unrelated structure. A real change of electronic state at a given structure shows against its single point, and is then listed as a doubt."}, "known_errors": ["This sort of step missed our check against measurements. Against 3 measured activation energies of hydrides' and HCl's sticking on Si(001) and Ge(001), with zero-point terms added and the lowest of our mechanisms for each, r²SCAN+rVV10 was off by 0.33 eV on average (98% of their mean size), and too low in each. On the same structures the error was 0.26 eV (77%) in HSE06-D3(BJ), 0.21 eV (62%) in rev-vdW-DF2, 0.19 eV (57%) in RPBE. An apparent activation energy of sticking is only a rough measure of the saddle's energy from the gas.", "In 94 random steps of this kind, a second search with two to four times the tries found a path more than 0.1 eV lower, or one with no barrier, in 6, where barriers averaged 1.0 eV. Six slower ones hadn't ended, and neither search can find a mechanism that wasn't among its routes.", "On our structures, mostly of non-metals, VASP's single points repeated 133 of r²SCAN+rVV10's barriers to 0.008 eV on average (1% of their mean size), and 159 reaction energies to 0.012 eV (1%). A finer k-mesh moved such values by under 0.01 eV on average (under 1%), and by 0.17 eV at most.", "Energies are electronic ones, extrapolated to no smearing, with no zero-point, thermal or entropy terms and no spin–orbit coupling. They hold for this slab and coverage, and the slab's size wasn't varied for this case."], "reacting_bonds": {"site_and_mechanism": "PH₂ goes to the Ga rest atom and H to the Ga adatom", "bonds_to_form": ["P121–Ga3", "H122–Ga119"], "bonds_to_break": ["P121–H122"]}, "outcome": "One saddle was found on the path.", "values": [{"quantity": "barrier", "definition": "The energy of the saddle less that of the path's start.", "eV": {"r²SCAN+rVV10": 0.72, "HSE06-D3(BJ)": 0.76, "rev-vdW-DF2": 0.67, "RPBE": 0.69}, "agreement": "The slab's 3 methods with dispersion span 0.09 eV, or 12% of r²SCAN+rVV10's value.", "zero_point_term_to_add_eV": {"r²SCAN+rVV10": -0.14}}, {"quantity": "saddle's energy from the gas", "definition": "The energy of the saddle less that of the reactants apart. It's negative where the saddle lies below the gas's level.", "eV": {"r²SCAN+rVV10": -0.58, "HSE06-D3(BJ)": -0.68, "rev-vdW-DF2": -0.4, "RPBE": 0.24}, "agreement": "The slab's 3 methods with dispersion agree on the sign, and span 0.28 eV, or 48% of r²SCAN+rVV10's value. RPBE, without dispersion, has the opposite sign to r²SCAN+rVV10.", "zero_point_term_to_add_eV": {"r²SCAN+rVV10": -0.04}}, {"quantity": "reverse barrier", "definition": "The energy of the saddle less that of the path's end.", "eV": {"r²SCAN+rVV10": 1.08, "HSE06-D3(BJ)": 1.15, "rev-vdW-DF2": 1.05, "RPBE": 1.05}, "agreement": "The slab's 3 methods with dispersion span 0.10 eV, or 9% of r²SCAN+rVV10's value.", "zero_point_term_to_add_eV": {"r²SCAN+rVV10": -0.07}}, {"quantity": "adsorption energy", "definition": "The energy of the path's start less that of the reactants apart. It's negative where the gas binds, before it reacts. Only places near the reacting sites were searched.", "eV": {"r²SCAN+rVV10": -1.3, "HSE06-D3(BJ)": -1.45, "rev-vdW-DF2": -1.07, "RPBE": -0.45}, "agreement": "The slab's 3 methods with dispersion agree on the sign, and span 0.38 eV, or 29% of r²SCAN+rVV10's value. RPBE, without dispersion, has the same sign as r²SCAN+rVV10.", "zero_point_term_to_add_eV": {"r²SCAN+rVV10": 0.1}}, {"quantity": "reaction energy", "definition": "The energy of the path's end less that of the reactants apart. It's negative where the step releases energy. The product is the minimum in which this path ends, and may not be the lowest.", "eV": {"r²SCAN+rVV10": -1.66, "HSE06-D3(BJ)": -1.83, "rev-vdW-DF2": -1.45, "RPBE": -0.81}, "agreement": "The slab's 3 methods with dispersion agree on the sign, and span 0.38 eV, or 23% of r²SCAN+rVV10's value. RPBE, without dispersion, has the same sign as r²SCAN+rVV10.", "zero_point_term_to_add_eV": {"r²SCAN+rVV10": 0.03}}], "rate_constants": {"about": "log₁₀ of rates in s⁻¹ over one saddle at one site, by harmonic transition-state theory. Each takes its method's energies, and r²SCAN+rVV10's quantum vibrations of the atoms that the zero-point terms cover, with those under 50 cm⁻¹ raised to that. The spread is that of the methods with dispersion. It isn't the whole error, since tunnelling, other paths, anharmonic motion and the other atoms' entropy are left out. None is given where a barrier is too low for the theory, or from a molecule that the method binds by under 3kT. They haven't been checked against measurements, and aren't rates of growth or etching.", "tables": [{"of": "From the gas over the saddle. It's for a free site and an ideal gas at 1 Torr, and holds while adsorbed molecules mostly desorb again. None is given where they would mostly fill the site.", "rates": [{"celsius": 700, "log10_per_second": {"r²SCAN+rVV10": null, "HSE06-D3(BJ)": null, "rev-vdW-DF2": 4.2, "RPBE": 0.9}}, {"celsius": 900, "log10_per_second": {"r²SCAN+rVV10": 4.7, "HSE06-D3(BJ)": null, "rev-vdW-DF2": 4.0, "RPBE": 1.2}}, {"celsius": 1100, "log10_per_second": {"r²SCAN+rVV10": 4.5, "HSE06-D3(BJ)": null, "rev-vdW-DF2": 3.8, "RPBE": 1.4}}]}, {"of": "From the path's start over the saddle. The molecule can desorb instead, so this doesn't rank gases by how readily they react.", "rates": [{"celsius": 700, "log10_per_second": {"r²SCAN+rVV10": 9.7, "HSE06-D3(BJ)": 9.5, "rev-vdW-DF2": 10.0, "RPBE": 9.9}, "spread_in_decades": 0.5}, {"celsius": 900, "log10_per_second": {"r²SCAN+rVV10": 10.3, "HSE06-D3(BJ)": 10.1, "rev-vdW-DF2": 10.5, "RPBE": 10.4}, "spread_in_decades": 0.4}, {"celsius": 1100, "log10_per_second": {"r²SCAN+rVV10": 10.7, "HSE06-D3(BJ)": 10.5, "rev-vdW-DF2": 10.9, "RPBE": null}, "spread_in_decades": 0.4}]}, {"of": "Backwards from the path's end over the saddle.", "rates": [{"celsius": 700, "log10_per_second": {"r²SCAN+rVV10": 7.6, "HSE06-D3(BJ)": 7.3, "rev-vdW-DF2": 7.8, "RPBE": 7.8}, "spread_in_decades": 0.5}, {"celsius": 900, "log10_per_second": {"r²SCAN+rVV10": 8.6, "HSE06-D3(BJ)": 8.3, "rev-vdW-DF2": 8.7, "RPBE": 8.7}, "spread_in_decades": 0.4}, {"celsius": 1100, "log10_per_second": {"r²SCAN+rVV10": 9.2, "HSE06-D3(BJ)": 9.0, "rev-vdW-DF2": 9.4, "RPBE": 9.3}, "spread_in_decades": 0.4}]}]}, "states": {"about": "All of these are r²SCAN+rVV10's, unless a key names another method. An atom's number is its place in the cell, and a bonded neighbour is any atom within about 1.3 times the sum of the covalent radii, which at a saddle can be a mere contact. Energies count from the surface before the step, with any arriving gas far away. An imaginary wavenumber is from DFT's curvature along a direction that the optimiser's model gave, so its size is a lower limit. Stiff vibrations are the harmonic ones above 1300 cm⁻¹, of the atoms around the reacting bonds alone. A slab's gap and edges are those of the whole thin slab at its k-points, surface states and underside included, so they aren't the material's own. Those points omit Γ, so they can overstate even the slab's gap, and serve only to compare states. Where a molecule has no bound empty level, its LUMO is a state of its box. The dipole is the whole cell's, and is positive where its positive end is on top.", "in_order": [{"state": "the surface before the step", "is": "a minimum", "bonded_neighbours_Å": {"Ga3": "N17 1.89, N13 1.89, N15 1.89", "Ga119": "Ga4 2.45, Ga6 2.45, Ga1 2.45"}, "bader_charges_e": {"Ga3": 1.59, "Ga119": 0.02}, "gap_eV": {"r²SCAN+rVV10": 1.21, "HSE06-D3(BJ)": 1.7}, "band_edges_from_the_vacuum_eV": {"r²SCAN+rVV10": {"highest_filled": -4.92, "lowest_empty": -3.71}, "HSE06-D3(BJ)": {"highest_filled": -5.01, "lowest_empty": -3.32}}, "dipole_e_Å": 1.11}, {"state": "the arriving gas", "is": "a molecule of PH₃", "lengths_Å": {"P121–H122": 1.42}, "stiff_vibrations_per_cm": [2396, 2405, 2406], "bonded_neighbours_Å": {"P121": "H123 1.42, H122 1.42, H124 1.42", "H122": "P121 1.42"}, "bader_charges_e": {"P121": 1.52, "H122": -0.51}, "homo_lumo_gap_eV": {"r²SCAN+rVV10": 6.77, "HSE06-D3(BJ)": 6.92}}, {"state": "the path's start", "is": "a minimum", "energy_eV": -1.3, "lengths_Å": {"P121–Ga3": 2.44, "H122–Ga119": 3.47, "P121–H122": 1.41}, "stiff_vibrations_per_cm": [2445, 2467, 2468], "bonded_neighbours_Å": {"Ga3": "N17 1.93, N13 1.93, N15 1.93, P121 2.44", "Ga119": "Ga4 2.44, Ga6 2.46, Ga1 2.46", "P121": "H123 1.41, H124 1.41, H122 1.41, Ga3 2.44", "H122": "P121 1.41"}, "bader_charges_e": {"Ga3": 1.56, "Ga119": -0.04, "P121": 1.61, "H122": -0.51, "sum over the atoms from the gas": 0.09}, "gap_eV": {"r²SCAN+rVV10": 1.24, "HSE06-D3(BJ)": 1.74}, "dipole_e_Å": 1.43}, {"state": "the saddle", "is": "a saddle", "energy_eV": -0.58, "lengths_Å": {"P121–Ga3": 2.36, "H122–Ga119": 2.07, "P121–H122": 1.72}, "angles_deg": {"H122–P121–Ga3": 90, "P121–H122–Ga119": 128}, "imaginary_wavenumber_per_cm": 873, "stiff_vibrations_per_cm": [2346, 2440], "bonded_neighbours_Å": {"Ga3": "N15 1.95, N17 1.96, N13 1.97, P121 2.36", "Ga119": "Ga4 2.44, Ga6 2.45, Ga1 2.58", "P121": "H124 1.41, H123 1.42, H122 1.72, Ga3 2.36", "H122": "P121 1.72"}, "bader_charges_e": {"Ga3": 1.5, "Ga119": 0.06, "P121": 0.83, "H122": -0.11, "sum over the atoms from the gas": -0.29}, "gap_eV": {"r²SCAN+rVV10": 1.11, "HSE06-D3(BJ)": 1.59}, "dipole_e_Å": 1.26}, {"state": "the path's end", "is": "a minimum", "energy_eV": -1.66, "lengths_Å": {"P121–Ga3": 2.35, "H122–Ga119": 1.82, "P121–H122": 3.15}, "stiff_vibrations_per_cm": [1373, 2355, 2374], "bonded_neighbours_Å": {"Ga3": "N15 1.98, N17 1.99, N13 2.00, P121 2.35", "Ga119": "H122 1.82, Ga4 2.45, Ga6 2.45, Ga1 2.86", "P121": "H123 1.42, H124 1.42, Ga3 2.35", "H122": "Ga1 1.69, Ga119 1.82"}, "bader_charges_e": {"Ga3": 1.42, "Ga119": 0.29, "P121": 0.66, "H122": -0.45, "sum over the atoms from the gas": -0.82}, "gap_eV": {"r²SCAN+rVV10": 1.01, "HSE06-D3(BJ)": 1.5}, "dipole_e_Å": 1.09, "other_bonds_since_the_reactants": "Ga1–H122 formed"}]}, "structures": {"about": "Positions in Å of the reacting groups and the atoms that hold them, with the vacuum along +z. The slab is periodic in its plane, so two bonded atoms may be printed a cell apart. The minima and saddles are r²SCAN+rVV10's.", "the path's start": "Ga1 3.67 0.02 16.52; Ga3 0.92 1.59 16.36; Ga4 6.40 1.59 16.53; Ga6 3.67 3.16 16.53; N13 1.84 -0.01 15.80; N15 -0.93 1.59 15.80; N17 1.84 3.19 15.80; Ga119 4.60 1.59 18.18; P121 0.91 1.59 18.80; H122 1.55 0.50 19.42; H123 -0.35 1.59 19.42; H124 1.54 2.69 19.42", "the saddle": "Ga1 3.67 0.03 16.45; Ga3 0.90 1.59 16.46; Ga4 6.41 1.56 16.48; Ga6 3.65 3.18 16.50; N13 1.84 -0.01 15.78; N15 -0.93 1.59 15.81; N17 1.83 3.19 15.80; Ga119 4.64 1.69 18.17; P121 1.31 1.32 18.77; H122 2.86 0.67 18.42; H123 0.11 1.06 19.48; H124 1.63 2.59 19.28", "the path's end": "Ga1 3.66 0.03 16.35; Ga3 0.90 1.59 16.58; Ga4 6.44 1.56 16.48; Ga6 3.61 3.17 16.45; N13 1.83 0.00 15.80; N15 -0.92 1.59 15.82; N17 1.81 3.18 15.81; Ga119 4.75 1.90 18.22; P121 1.13 1.44 18.91; H122 3.91 0.30 18.00; H123 -0.26 1.58 19.17; H124 1.37 2.83 19.09"}, "run_times": ["relaxations with the learned potential PET-MAD and D3(BJ) (120 atoms): 30 s on 8 vCPUs (Intel Xeon).", "search for the step's paths with the learned potential PET-MAD and D3(BJ) (124 atoms): 3,155 s on 16 vCPUs (AMD EPYC).", "r²SCAN+rVV10 relaxation in our DFT code, with the learned potential PET-MAD choosing the steps, 3 runs (120 to 124 atoms): 105 to 133 s each on 16 vCPUs (AMD EPYC).", "r²SCAN+rVV10 single point in our DFT code, with a search for lower electronic states, 6 runs (120 to 124 atoms): 248 to 467 s each on 16 vCPUs (AMD EPYC, AMD EPYC 9755).", "r²SCAN+rVV10 relaxation of a molecule in our DFT code, with the learned potential PET-MAD choosing the steps (4 atoms): 18 s on 8 vCPUs (AMD EPYC).", "r²SCAN+rVV10 single point of a molecule in our DFT code, with a search for lower electronic states (4 atoms): 18 s on 8 vCPUs (AMD EPYC).", "r²SCAN+rVV10 search for saddles and their ends in our DFT code, with the learned potential PET-MAD choosing the steps (124 atoms): 1,339 s on 16 vCPUs (AMD EPYC).", "rev-vdW-DF2 single point of a molecule in our DFT code, with a search for lower electronic states (4 atoms): 39 s on 8 vCPUs (Intel Xeon).", "RPBE single point of a molecule in our DFT code, with a search for lower electronic states (4 atoms): 23 s on 8 vCPUs (Intel Xeon).", "HSE06-D3(BJ) single point of a molecule in our DFT code, with a search for lower electronic states (4 atoms): 37 s on 8 vCPUs (Intel Xeon).", "rev-vdW-DF2 single point in our DFT code, with a search for lower electronic states (120 atoms): 223 s on 16 vCPUs (AMD EPYC).", "RPBE single point in our DFT code, with a search for lower electronic states (120 atoms): 200 s on 16 vCPUs (AMD EPYC).", "HSE06-D3(BJ) single point in our DFT code, with a search for lower electronic states (120 atoms): 27 s on one H200.", "rev-vdW-DF2 single points on 3 structures in our DFT code, with a search for lower electronic states (124 atoms): 644 s on 16 vCPUs (AMD EPYC).", "RPBE single points on 3 structures in our DFT code, with a search for lower electronic states (124 atoms): 664 s on 16 vCPUs (AMD EPYC 9755).", "HSE06-D3(BJ) single points on 3 structures in our DFT code, with a search for lower electronic states (124 atoms): 96 s on one H100.", "r²SCAN+rVV10 force constants by finite differences in our DFT code, 4 runs (120 to 124 atoms): 1,064 to 2,785 s each on 16 vCPUs (AMD EPYC, Intel Xeon).", "r²SCAN+rVV10 force constants by finite differences in our DFT code (4 atoms): 140 s on 8 vCPUs (Intel Xeon)."]}